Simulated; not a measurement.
{"series": "Al(CH3)3* → Al(CH3)2* + CH3* on Mo(110)", "what_changes": "the layer that covers the face", "about": "These values are gathered from the members' own records, and the series may have further members that aren't given here. A pair of members is compared in the methods that have both. The methods disagree on it if two put it in opposite orders, each by more than any stated margin, and it's otherwise too close to tell if one is within that margin. Signs are counted likewise. A percentage is null where the mean size is within the margin. Agreement between methods doesn't show that they're right.", "quantities": [{"quantity": "the top above the free molecule, in eV", "methods_and_checks": ["Plane-wave PAW DFT. rev-vdW-DF2 made the structures and vibrations, from starts that learned potentials proposed, and r²SCAN+rVV10, optB88-vdW and RPBE are single points on those structures. optB88-vdW is close kin to rev-vdW-DF2, so their agreement shows little. RPBE has no dispersion, so it binds large fragments too weakly, to the slab and to each other. A star marks what is adsorbed. Energies are electronic, with no zero-point energy unless they say so. PET-MAD ran with D3 dispersion. A covered cell keeps its whole layer, and no barrier to getting through that is counted. Against 15 barriers of small molecules on Ru, Rh, Ir and NiAl, derived from measurements (three are those of functionals that match molecular beams, one of them RPBE), the mean absolute error was 0.41 eV (46% of the mean size) in rev-vdW-DF2, 0.50 (55%) in r²SCAN+rVV10, 0.35 (39%) in optB88-vdW and 0.16 (18%) in RPBE. On average rev-vdW-DF2 put the 7 from the gas 0.56 eV (77%) too low, the 5 splittings on the surface 0.29 eV (31%) too low and the 3 recombinations 0.28 eV (22%) too high. In rev-vdW-DF2, 29 differences between them of over 0.2 eV (0.87 on average) were 58% off, and 86% had the right sign. So rev-vdW-DF2 missed our pass mark (0.2 eV and 25%, with differences under 50% off and 85% right in sign). RPBE met it. Trends between faces are barely tested. No measured case had a halogen, a precursor or a large ligand, or was on Mo or a silicide. That check is of clean faces. Among spectators only two values were checked, water's binding among O on Ru and CO's barrier to burning among O on Rh (with 0.44 of a layer, against the measured 0.5), and the mean absolute error was 0.18 eV (20% of the mean size) in rev-vdW-DF2, 0.33 (37%) in r²SCAN+rVV10, 0.18 (21%) in optB88-vdW and 0.27 (30%) in RPBE. These are too few for a pass."], "members": [{"member": "(Cp)*, 4 in the cell, or 2.3 a nm² (Cp is cyclopentadienyl, C5H5)", "note": "On the lowest proposed path DFT found no saddle, and its start relaxed straight to the products. Its own record lists doubts.", "rev-vdW-DF2": -1.75, "r²SCAN+rVV10": -2.01, "RPBE": 0.12}, {"member": "acac*, 4 in the cell, or 2.3 a nm² (acac is acetylacetonate, C5H7O2)", "note": "Its own record lists doubts. ", "rev-vdW-DF2": -0.91, "r²SCAN+rVV10": -1.32, "optB88-vdW": -0.81, "RPBE": 1.14}, {"member": "(CH3)3CN*, 5 in the cell, or 2.9 a nm²", "note": "Its own record lists doubts.", "rev-vdW-DF2": -0.53, "r²SCAN+rVV10": -0.85, "optB88-vdW": -0.48, "RPBE": 1.77}, {"member": "CH3*, 4 in the cell, or 3.6 a nm²", "note": "On the lowest proposed path DFT found no saddle, and its start relaxed straight to the products. Its own record lists doubts.", "r²SCAN+rVV10": -1.9, "optB88-vdW": -1.61, "RPBE": -0.25}, {"member": "N(CH3)2*, 5 in the cell, or 4.5 a nm²", "note": "On the lowest proposed path DFT found no saddle, and its start relaxed straight to the products. Its own record lists doubts. ", "r²SCAN+rVV10": 0.46, "optB88-vdW": 0.95, "RPBE": 3.28}, {"member": "Br*, 6 in the cell, or 5.3 a nm²", "note": "The Al–C distance is already 2.76 Å in the minimum before this saddle, which is past what counts as a bond. Its own record lists doubts. ", "rev-vdW-DF2": -0.88, "r²SCAN+rVV10": -1.09, "optB88-vdW": -0.77, "RPBE": 0.86}, {"member": "Cl*, 6 in the cell, or 5.3 a nm²", "note": "Its own record lists doubts. ", "rev-vdW-DF2": -1.0, "r²SCAN+rVV10": -1.17, "optB88-vdW": -0.97, "RPBE": 0.55}, {"member": "I*, 6 in the cell, or 5.3 a nm²", "note": "Its own record lists doubts.", "rev-vdW-DF2": -0.4, "r²SCAN+rVV10": -0.58, "optB88-vdW": -0.27, "RPBE": 1.46}, {"member": "O*, 7 in the cell, or 6.2 a nm²", "note": "Its own record lists doubts.", "rev-vdW-DF2": -1.32, "r²SCAN+rVV10": -1.55, "optB88-vdW": -1.22, "RPBE": 0.15}, {"member": "CH3*, 8 in the cell, or 7.1 a nm²", "note": "Its own record lists doubts. ", "rev-vdW-DF2": 0.15, "optB88-vdW": 0.28, "RPBE": 2.2}, {"member": "F*, 8 in the cell, or 7.1 a nm²", "note": "On the lowest proposed path DFT found no saddle, and its start relaxed straight to the products. Its own record lists doubts. ", "rev-vdW-DF2": -1.41, "r²SCAN+rVV10": -2.01, "optB88-vdW": -1.28, "RPBE": 0.28}, {"member": "Cl*, 9 in the cell, or 8.0 a nm²", "note": "Its own record lists doubts. ", "rev-vdW-DF2": 0.37, "r²SCAN+rVV10": 0.29, "optB88-vdW": 0.38, "RPBE": 2.0}, {"member": "F*, 12 in the cell, or 10.7 a nm²", "note": "Its own record lists doubts. ", "rev-vdW-DF2": -1.37, "r²SCAN+rVV10": -1.48, "optB88-vdW": -1.3}, {"member": "O*, 12 in the cell, or 10.7 a nm²", "note": "On the lowest proposed path DFT found no saddle, and its start relaxed straight to the products. Its own record lists doubts. ", "rev-vdW-DF2": -1.76, "r²SCAN+rVV10": -1.96, "optB88-vdW": -1.85, "RPBE": -0.47}, {"member": "Al*, 16 in the cell, or 14.3 a nm²", "note": "On the lowest proposed path DFT found no saddle, and its start relaxed straight to the products. Its own record lists doubts.", "r²SCAN+rVV10": -1.06, "RPBE": 0.04}]}]}